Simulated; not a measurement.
{"formula": "CsNa(ClO4)2", "space_group": "R-3m", "property": "relaxed structure and formation energy", "method": {"name": "r²SCAN", "program": "dft", "known_error": "On oxides and halides in our tests, it missed measured formation enthalpies by 0.07 eV per atom and volumes by 1% on average. Its competing phases and elements may have used any of our builds. Put on one zero, their energies agreed within 0.13 meV per atom in nine of ten, but about one magnetic run in fifty ended in another state."}, "notes": ["A learned potential took the relaxation's first steps, and DFT finished it. No distortion of lower symmetry was looked for, except any that an order of spins or orbitals brings, so the crystal may be unstable against one.", "The hull is built from a list of measured and predicted phases of these elements, in the same method. Most of those were relaxed by a learned potential and then loosely by DFT, which in a few left the potential's cell as it was.", "A label such as O1 counts that element's sites, in the structure's order.", "The formation energy is relative to bcc Cs, bcc Na, Cl₂ molecules and O₂ molecules.", "Our list of phases has no other structure of this formula, so none was compared.", "The gap in r²SCAN is typically 20 to 30% too narrow, by our tests."], "structure": {"cell": {"a": 5.575, "c": 20.737}, "sites": [["Cs", "3a", 0, 0, 0], ["Na", "3b", 0, 0, 0.5], ["Cl", "6c", 0, 0, 0.2246], ["O", "6c", 0, 0, 0.1552], ["O", "18h", 0.1416, 0.8584, 0.2483]], "relaxed_in": "r²SCAN", "before_relaxation": {"source": "a calculated one from the Open Quantum Materials Database", "space_group": "R-3m", "cell": {"a": 5.432, "c": 20.095}, "sites": [["Cs", "3a", 0, 0, 0], ["Na", "3b", 0, 0, 0.5], ["Cl", "6c", 0, 0, 0.229], ["O", "6c", 0, 0, 0.1569], ["O", "18h", 0.1463, 0.8537, 0.2536]]}}, "values": {"formation_energy_eV_per_atom": -0.709, "energy_above_hull_meV_per_atom": 35, "cohesive_energy_eV_per_atom": 2.97, "band_gap_eV": 6.61, "gap_is_direct": true, "least_direct_gap_eV": 6.61, "density_g_per_cm3": 3.17, "volume_Å3_per_atom": 15.51, "magnetic_order": "none", "dimensions_of_bonding": 3, "is_polar": false, "nearest_neighbours_Å": {"Cl–O": 1.44, "Na–O": 2.51, "Cs–O": 3.22}, "neighbours": {"Cs": "14 O (2 at 3.22 and 12 at 3.31 Å)", "Na": "6 O at 2.51 Å [NaO₆ octahedron, angles 79 to 101°]", "Cl": "4 O (1 at 1.44 and 3 at 1.45 Å)", "O1": "1 Cl at 1.44 Å and 1 Cs at 3.22 Å", "O2": "1 Cl at 1.45 Å, 1 Na at 2.51 Å and 2 Cs at 3.31 Å"}, "lowest_mixture_of_other_formulas": [{"formula": "O2", "space_group": "C2/m", "share_of_atoms": 0.667, "formation_energy_eV_per_atom": -0.028, "structure_is_from": "the Materials Project"}, {"formula": "CsCl", "space_group": "Pm-3m", "share_of_atoms": 0.167, "formation_energy_eV_per_atom": -2.248, "structure_is_from": "the Materials Project"}, {"formula": "NaCl", "space_group": "Fm-3m", "share_of_atoms": 0.167, "formation_energy_eV_per_atom": -2.098, "structure_is_from": "the Materials Project"}], "energy_above_that_mixture_meV_per_atom": 35}, "notes_on_the_results": {"notes": ["Through its 6 O, Na shares corners with 6 Cl. Through its 4 O, Cl shares corners with 3 Na. That count leaves out Cs.", "No moments survive from a start with parallel spins.", "The band gap is direct, at Γ."]}, "run_times": {"relaxation_and_ground_state": ["The learned potential PET-MAD, first guess at the structure, which DFT may not use (12 atoms): 22 s on 4 vCPUs (Intel Xeon).", "r²SCAN single point, 2 runs (12 atoms): 6 s (4×4×4 k-mesh, spin-polarised) and 7 s (245 k-points) on 4 vCPUs (Intel Xeon).", "r²SCAN relaxation (12 atoms, 4×4×4 k-mesh, 5 steps): 9 s on 4 vCPUs (Intel Xeon).", "r²SCAN single point with band energies, 2 runs (12 atoms, 4×4×4 k-mesh): 4 s (bands at 3 k-points) and 7 s (bands at 50 k-points) on 4 vCPUs (Intel Xeon).", "Together these used 3.7 vCPU-minutes."]}}